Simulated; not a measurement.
{"formula": "NiAu4Zn3", "space_group": "P4/mmm", "property": "relaxed structure and formation energy", "method": {"name": "r²SCAN", "program": "our DFT code", "known_error": "On alloys and other crystals with few anions or none in our tests, it missed measured formation enthalpies by 0.05 eV per atom and volumes by 1.5% on average. Its competing phases and elements may have used any of our builds. Put on one zero, their energies agreed within 0.13 meV per atom in nine of ten, but about one magnetic run in fifty ended in another state."}, "notes": ["The values with spin–orbit coupling rest on a further run, with no atom moved. All the others leave it out. In our tests on six compounds, our DFT code and VASP differed by 0.01 eV per atom on average in the coupling's effect on the formation energy.", "The hull is built from a list of measured and predicted phases of these elements, in the same method. Most of those were relaxed by a learned potential and then loosely by DFT, which in a few left the potential's cell as it was.", "In our tests the cohesive energies of 22 transition metals missed by 0.4 eV per atom on average, and a compound carries its elements' errors in proportion.", "The states at the Fermi level are averaged over about 0.1 eV.", "A label such as Au1 counts that element's sites, in the structure's order.", "The formation energy is relative to ferromagnetic fcc Ni, fcc Au and hcp Zn.", "Our list of phases has no other structure of this formula, so none was compared."], "structure": {"cell": {"a": 3.103, "c": 12.588}, "sites": [["Ni", "1a", 0, 0, 0], ["Au", "2h", 0.5, 0.5, 0.1182], ["Au", "2h", 0.5, 0.5, 0.3716], ["Zn", "1b", 0, 0, 0.5], ["Zn", "2g", 0, 0, 0.2401]], "relaxed_in": "r²SCAN", "before_relaxation": {"source": "a calculated one from the Alexandria database", "space_group": "P4/mmm", "cell": {"a": 3.271, "c": 11.833}, "sites": [["Ni", "1a", 0, 0, 0], ["Au", "2h", 0.5, 0.5, 0.1193], ["Au", "2h", 0.5, 0.5, 0.3719], ["Zn", "1b", 0, 0, 0.5], ["Zn", "2g", 0, 0, 0.2388]]}}, "values": {"formation_energy_eV_per_atom": -0.143, "energy_above_hull_meV_per_atom": 53, "cohesive_energy_eV_per_atom": 2.99, "band_gap_eV": 0.0, "states_at_fermi_level_per_eV_per_atom": 0.36, "unenhanced_sommerfeld_coefficient_mJ_per_K2_per_mol_of_atoms": 0.84, "density_g_per_cm3": 14.29, "volume_Å3_per_atom": 15.15, "magnetic_order": "none", "formation_energy_with_spin_orbit_eV_per_atom": -0.154, "band_gap_with_spin_orbit_eV": 0.0, "states_at_fermi_level_with_spin_orbit_per_eV_per_atom": 0.36, "dimensions_of_bonding": 3, "is_polar": false, "nearest_neighbours_Å": {"Ni–Au": 2.65, "Au–Zn": 2.68}, "neighbours": {"Ni": "8 Au at 2.65 Å, 2 Zn at 3.02 Å and 4 Ni at 3.10 Å", "Au1": "4 Ni at 2.65 Å, 4 Zn at 2.68 Å and 6 Au (1 at 2.98, 4 at 3.10 and 1 at 3.19 Å)", "Au2": "8 Zn (4 at 2.73 and 4 at 2.75 Å) and 6 Au (4 at 3.10, 1 at 3.19 and 1 at 3.23 Å)", "Zn1": "8 Au at 2.73 Å and 4 Zn at 3.10 Å", "Zn2": "8 Au (4 at 2.68 and 4 at 2.75 Å), 1 Ni at 3.02 Å and 4 Zn at 3.10 Å"}, "lowest_mixture_of_other_formulas": [{"formula": "Au5Zn3", "space_group": "Ibam", "share_of_atoms": 0.5, "formation_energy_eV_per_atom": -0.192, "structure_is_from": "the Materials Project"}, {"formula": "Au3Zn", "space_group": "Cmce", "share_of_atoms": 0.25, "formation_energy_eV_per_atom": -0.149, "structure_is_from": "the Materials Project"}, {"formula": "NiZn", "space_group": "P4/mmm", "share_of_atoms": 0.25, "formation_energy_eV_per_atom": -0.254, "structure_is_from": "the Materials Project"}], "energy_above_that_mixture_meV_per_atom": 53}, "notes_on_the_results": {"notes": ["DFT reaches this structure both by itself and after a learned potential has taken the relaxation's first steps. No distortion of lower symmetry was looked for, except any that an order of spins or orbitals brings, so the crystal may be unstable against one.", "No lower state came from starting with parallel or opposed spins."]}, "run_times": {"relaxation_and_ground_state": ["The learned potential PET-OMat, first guess at the structure, which DFT may not use (8 atoms): 11 s on 4 vCPUs (AMD EPYC).", "Our DFT code, r²SCAN single point, 10 runs: from 12 s (8 atoms, 256 k-points, light settings) to 85 s (16 atoms, 128 k-points, spin-polarised, light settings) on 4 vCPUs (Intel Xeon), summing to 5.9 min.", "Our DFT code, r²SCAN single point (16 atoms, 128 k-points, spin-polarised, light settings): 23 s on 16 vCPUs (Intel Xeon).", "Our DFT code, r²SCAN relaxation, 2 runs (8 atoms): 15 s (128 k-points, 5 steps) and 32 s (288 k-points, 6 steps) on 4 vCPUs (Intel Xeon).", "Our DFT code, r²SCAN relaxation (8 atoms, 726 k-points, 7 steps): 19 s on 16 vCPUs (Intel Xeon).", "Our DFT code, r²SCAN single point with band energies (8 atoms, 392 k-points, bands at 198 k-points): 43 s on 4 vCPUs (Intel Xeon).", "Our DFT code, r²SCAN single point with density of states (8 atoms, 200 k-points, 1,600-point k-mesh for the density of states): 27 s on 4 vCPUs (Intel Xeon).", "Our DFT code, r²SCAN+SOC single point with density of states (8 atoms, 200 k-points, 1,600-point k-mesh for the density of states): 33 s on 16 vCPUs (Intel Xeon).", "Together these used 52 vCPU-minutes."]}}